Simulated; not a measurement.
{"material": "amorphous SiO₂/largely crystalline HfO₂ with an oxide layer of 75% Ta and 25% V", "family": "dipole layers between amorphous silica and largely crystalline hafnia", "design": {"dopant": "Ta", "codopant": "V", "share": 25}, "added_cations_1e14_per_cm2": {"Ta": 5.44, "V": 1.81}, "method": "Learned potentials made this structure. NEP89 quenched the two films, and PET-MAD relaxed them, and then, with every mass set to 25 u, melted the middle of the stack at 5000 K, held it at 3200 K for 4.5 ps, cooled it to 1400 K in 9 ps and then to 100 K, and relaxed it. r²SCAN at 500 eV (PAW, Γ point, dipole correction) then relaxed it for up to 12 steps, towards 0.12 eV/Å. Atoms tagged 0 stayed where the potentials put them, and those tagged 2 moved as one body. The undoped stacks' and crystalline oxides' values were calculated beforehand in the DFT code, with the same PAW files. A threshold shift is the vacuum step of a blank, which is the same stack with a layer of HfO₂, less this stack's.", "check_against_measurements": "This method missed its check: for six elements, differences between mean shifts were 0.32 V off, where 0.25 was allowed and predicting no change gives 0.44. That supports a large change's direction, and not its size. The other quantities are unchecked. No measured shift was compared for V.", "limits": "There is no silicon channel, gate metal or fixed charge, and the layer was put at the interface by hand. The potentials have no explicit long-range electrostatics. PET-MAD's energies favour large dipoles more than r²SCAN's do, so it probably exaggerates differences between layers. The slab's free faces can set its gap. The melt's height is fixed by an assumed volume for each oxide, which the added thickness mostly repeats.", "note": "This is one small glass. Its step scatters from glass to glass by 0.6 to 1.2 V, depending on the layer, so only the mean of many is a prediction. A state's shares are as the DFT code divides it among the atoms, and another division would give other shares.", "zero_of_the_shifts": "The blank only adds HfO₂ to HfO₂, which should shift nothing, yet its vacuum step lies 0.26 ± 0.05 V from that of the stack with no layer, for an unknown cause. So the zero of these shifts is unsure by about that much, and those from the blank were mostly more negative than the measured ones. This layer's mean shift is negative from the blank and positive from the stack with no layer, so the calculation doesn't show which way it moves a threshold.", "threshold_shift_of_all_cells_V": {"mean": -0.199, "standard_error": 0.051, "cells": 126, "mean_from_the_stack_with_no_layer": 0.058}, "r2SCAN": {"vacuum_step_hafnia_less_silica_eV": -1.995, "slab_gap_eV": 2.274, "highest_filled_state_shares": {"O": 0.94, "Si": 0.0, "Hf": 0.05, "Ta": 0.01, "V": 0.0}, "lowest_empty_state_shares": {"O": 0.22, "Si": 0.0, "Hf": 0.02, "Ta": 0.01, "V": 0.75}, "threshold_shift_V": 0.45, "largest_force_left_eV_per_angstrom": 0.101, "dopants": {"Ta": {"effective_coordination_number": 4.75, "oxygen_bond_angstrom": 1.917, "share_of_its_oxygens_on_Si": 0.28, "share_of_its_oxygens_on_Hf": 0.48}, "V": {"effective_coordination_number": 3.72, "oxygen_bond_angstrom": 1.715, "share_of_its_oxygens_on_Si": 0.12, "share_of_its_oxygens_on_Hf": 0.38}}, "Si_O_Si_bridges": 44, "oxygens_on_one_Si": 8, "O_O_bonds": 0}, "structure_from_the_learned_potentials": {"cell_angstrom": [10.5, 10.5, 30.0], "elements": "O Si Si Si O O O Si O O O O O O O Si O O Si Si O O Si O O Si O O Si O Si O Si O Si O O O Si O O O O O Si Si O O O Si O O O O Si O O Si O O O O O Si O Si O Si Si Si O O O O O Hf O Hf O O Hf Hf Hf Hf Hf O O O Hf O O O O Hf O Hf O O O O O O O O O O O O O Hf O Hf Hf O Hf Hf O O O O Hf Hf O O O Hf O O Hf O Hf Hf Hf O O O Hf O O O O Hf O O O O Ta O Ta O O O O O O O Ta V O O O Ta O O V O O O Ta Ta O O", "tags": "1110101001101010110001001000111010000111111011110110101010000101001110101111211111112121212222212212122212221221222111112111222111222211221221211111111111111111111111111111", "positions_angstrom": [[0.613, 7.903, 13.151], [6.242, 9.836, 10.309], [1.538, 7.151, 12.044], [6.634, 8.382, 7.506], [4.999, 1.388, 13.162], [3.826, 2.789, 8.821], [7.54, 10.397, 11.088], [9.465, 2.589, 8.274], [0.504, 2.255, 7.81], [6.273, 6.75, 14.766], [0.88, 7.526, 10.611], [0.215, 10.23, 7.767], [5.315, 8.689, 11.006], [9.564, 5.928, 6.086], [5.264, 0.67, 10.422], [0.152, 10.073, 6.132], [0.415, 3.04, 11.756], [6.544, 3.514, 11.087], [8.408, 1.641, 5.837], [4.251, 2.934, 7.281], [5.741, 6.997, 7.508], [3.409, 10.235, 11.993], [5.97, 5.375, 7.429], [7.142, 5.053, 6.365], [6.387, 6.156, 11.167], [5.689, 0.572, 6.099], [8.088, 7.968, 6.962], [10.138, 7.206, 8.397], [10.468, 1.718, 10.915], [1.416, 5.526, 12.216], [5.922, 4.832, 10.39], [8.391, 1.663, 7.472], [3.404, 3.498, 10.179], [6.766, 9.087, 8.948], [2.854, 0.858, 6.144], [1.548, 0.157, 5.472], [4.211, 0.313, 5.429], [1.137, 0.992, 10.01], [10.111, 6.777, 9.929], [7.742, 7.577, 12.94], [4.321, 4.787, 10.476], [7.971, 10.052, 13.574], [1.938, 4.083, 10.0], [4.683, 4.481, 6.982], [0.881, 8.425, 14.644], [4.167, 8.797, 12.152], [3.057, 0.889, 15.253], [9.345, 2.25, 9.846], [3.076, 2.492, 6.22], [7.301, 3.651, 12.52], [10.227, 5.184, 10.21], [6.43, 4.784, 8.864], [8.723, 7.133, 10.658], [9.149, 4.119, 7.877], [7.843, 6.429, 11.826], [2.651, 0.53, 7.755], [3.08, 7.618, 12.08], [9.586, 7.378, 6.863], [9.504, 0.503, 5.438], [8.792, 3.213, 5.438], [6.974, 1.133, 5.248], [3.462, 2.39, 11.351], [6.045, 9.573, 6.593], [4.309, 1.069, 11.697], [5.433, 1.809, 7.135], [8.686, 4.574, 6.383], [9.833, 0.67, 11.949], [8.262, 0.584, 12.383], [0.844, 4.465, 11.12], [1.196, 0.878, 8.389], [7.879, 2.152, 12.787], [10.424, 8.464, 5.966], [8.495, 4.926, 21.117], [3.543, 7.758, 18.867], [1.548, 2.72, 21.063], [8.199, 4.609, 17.675], [10.227, 1.235, 22.937], [3.314, 3.984, 20.666], [3.288, 2.728, 19.079], [8.912, 2.533, 17.35], [5.008, 1.645, 19.136], [8.378, 1.252, 19.061], [10.244, 8.821, 20.582], [6.983, 9.067, 20.603], [6.727, 5.014, 24.325], [2.036, 5.122, 19.637], [4.978, 8.966, 24.69], [8.34, 10.19, 17.671], [4.978, 7.598, 23.219], [5.032, 2.643, 21.044], [3.222, 3.764, 22.739], [6.726, 6.482, 22.931], [10.23, 3.763, 22.742], [10.226, 5.012, 24.328], [3.224, 1.234, 22.934], [6.243, 9.784, 17.248], [4.974, 3.717, 24.69], [1.479, 8.963, 24.691], [6.426, 0.197, 19.401], [10.226, 6.482, 22.935], [6.862, 2.77, 18.974], [1.479, 3.716, 24.702], [1.476, 0.905, 24.752], [8.476, 0.909, 24.751], [1.769, 6.651, 17.186], [8.473, 6.161, 24.749], [6.734, 3.761, 22.742], [4.978, 0.907, 24.744], [5.051, 8.112, 20.997], [4.977, 2.348, 23.218], [6.734, 9.011, 22.736], [1.69, 1.385, 19.395], [1.476, 7.597, 23.216], [1.475, 6.159, 24.749], [8.477, 7.6, 23.217], [9.964, 3.677, 20.709], [1.644, 3.572, 17.26], [8.732, 10.246, 20.428], [6.588, 8.215, 18.779], [1.479, 7.773, 21.099], [10.227, 10.26, 24.322], [3.108, 8.876, 20.434], [3.627, 0.241, 19.728], [4.784, 3.17, 15.483], [3.228, 6.483, 22.935], [6.729, 10.263, 24.321], [10.229, 9.012, 22.735], [4.899, 5.233, 20.558], [6.793, 4.081, 20.65], [8.472, 7.81, 21.093], [1.476, 2.35, 23.226], [8.479, 2.352, 23.224], [3.226, 10.259, 24.321], [8.482, 3.717, 24.7], [10.078, 4.641, 16.546], [1.271, 10.176, 20.284], [3.226, 5.012, 24.326], [6.73, 1.234, 22.931], [6.18, 0.03, 15.281], [4.978, 6.159, 24.752], [8.48, 8.966, 24.692], [5.284, 6.665, 19.088], [3.226, 9.011, 22.734], [8.342, 2.439, 21.039], [2.268, 9.555, 17.144], [10.199, 8.388, 18.646], [5.551, 5.083, 15.157], [9.971, 4.821, 19.037], [9.107, 8.272, 17.122], [8.568, 6.587, 17.407], [7.488, 8.586, 16.013], [0.038, 2.413, 15.033], [5.03, 8.814, 13.532], [8.347, 4.944, 12.368], [0.971, 1.253, 17.344], [4.774, 8.599, 16.566], [1.074, 5.151, 17.997], [1.735, 0.188, 16.154], [4.76, 5.952, 17.31], [0.7, 10.052, 14.898], [5.079, 1.031, 17.221], [4.845, 1.398, 15.076], [3.783, 5.917, 15.093], [10.241, 7.902, 15.678], [10.488, 2.876, 16.535], [6.21, 4.197, 13.587], [10.252, 1.998, 19.473], [6.922, 5.376, 19.055], [3.466, 7.244, 16.423], [6.789, 8.608, 14.215], [2.396, 8.076, 15.005], [6.939, 4.479, 16.261]]}, "structure_after_r2SCAN": {"cell_angstrom": [10.5, 10.5, 30.0], "elements": "O Si Si Si O O O Si O O O O O O O Si O O Si Si O O Si O O Si O O Si O Si O Si O Si O O O Si O O O O O Si Si O O O Si O O O O Si O O Si O O O O O Si O Si O Si Si Si O O O O O Hf O Hf O O Hf Hf Hf Hf Hf O O O Hf O O O O Hf O Hf O O O O O O O O O O O O O Hf O Hf Hf O Hf Hf O O O O Hf Hf O O O Hf O O Hf O Hf Hf Hf O O O Hf O O O O Hf O O O O Ta O Ta O O O O O O O Ta V O O O Ta O O V O O O Ta Ta O O", "tags": "1110101001101010110001001000111010000111111011110110101010000101001110101111211111112121212222212212122212221221222111112111222111222211221221211111111111111111111111111111", "positions_angstrom": [[0.815, 7.762, 13.265], [6.302, 9.711, 10.366], [1.649, 7.024, 12.079], [6.634, 8.382, 7.506], [5.107, 1.178, 13.299], [3.826, 2.789, 8.821], [7.617, 10.197, 11.154], [9.465, 2.589, 8.274], [0.504, 2.255, 7.81], [6.463, 6.507, 14.874], [0.998, 7.432, 10.647], [0.215, 10.23, 7.767], [5.402, 8.523, 11.025], [9.564, 5.928, 6.086], [5.345, 0.538, 10.545], [0.152, 10.073, 6.132], [0.398, 2.961, 11.774], [6.741, 3.387, 11.045], [8.408, 1.641, 5.837], [4.251, 2.934, 7.281], [5.741, 6.997, 7.508], [3.541, 10.028, 12.136], [5.97, 5.375, 7.429], [7.142, 5.053, 6.365], [6.546, 6.005, 11.238], [5.689, 0.572, 6.099], [8.088, 7.968, 6.962], [10.138, 7.206, 8.397], [10.482, 1.646, 10.909], [1.432, 5.418, 12.27], [6.045, 4.712, 10.421], [8.391, 1.663, 7.472], [3.507, 3.346, 10.273], [6.766, 9.087, 8.948], [2.854, 0.858, 6.144], [1.548, 0.157, 5.472], [4.211, 0.313, 5.429], [1.172, 0.964, 10.007], [10.227, 6.711, 9.916], [7.956, 7.346, 13.047], [4.464, 4.588, 10.641], [8.11, 9.863, 13.627], [2.058, 3.966, 10.135], [4.683, 4.481, 6.982], [1.117, 8.097, 14.801], [4.315, 8.589, 12.225], [3.282, 0.662, 15.482], [9.364, 2.199, 9.844], [3.076, 2.492, 6.22], [7.465, 3.472, 12.498], [10.377, 5.111, 10.144], [6.43, 4.784, 8.864], [8.867, 7.011, 10.723], [9.149, 4.119, 7.877], [8.016, 6.254, 11.872], [2.651, 0.53, 7.755], [3.215, 7.419, 12.145], [9.586, 7.378, 6.863], [9.504, 0.503, 5.438], [8.792, 3.213, 5.438], [6.974, 1.133, 5.248], [3.556, 2.195, 11.416], [6.045, 9.573, 6.593], [4.397, 0.89, 11.831], [5.433, 1.809, 7.135], [8.686, 4.574, 6.383], [9.914, 0.535, 11.92], [8.372, 0.39, 12.417], [0.896, 4.369, 11.151], [1.196, 0.878, 8.389], [7.97, 1.959, 12.803], [10.424, 8.464, 5.966], [8.761, 4.522, 21.325], [3.806, 7.366, 19.082], [1.853, 2.246, 21.27], [8.426, 4.223, 17.811], [10.516, 0.814, 23.117], [3.566, 3.575, 20.844], [3.559, 2.336, 19.257], [9.175, 2.148, 17.517], [5.284, 1.248, 19.326], [8.656, 0.873, 19.245], [10.521, 8.399, 20.732], [7.27, 8.666, 20.772], [7.016, 4.593, 24.506], [2.139, 4.638, 19.906], [5.267, 8.545, 24.87], [8.583, 9.818, 17.855], [5.267, 7.177, 23.4], [5.31, 2.247, 21.23], [3.511, 3.343, 22.92], [7.015, 6.061, 23.111], [10.519, 3.343, 22.923], [10.515, 4.592, 24.509], [3.514, 0.814, 23.115], [6.489, 9.43, 17.383], [5.263, 3.296, 24.87], [1.768, 8.542, 24.872], [6.696, -0.181, 19.624], [10.515, 6.062, 23.116], [7.142, 2.398, 19.147], [1.768, 3.295, 24.882], [1.765, 0.485, 24.932], [8.765, 0.488, 24.931], [2.074, 6.24, 17.403], [8.762, 5.74, 24.929], [7.023, 3.341, 22.923], [5.267, 0.486, 24.924], [5.35, 7.696, 21.184], [5.266, 1.927, 23.399], [7.023, 8.59, 22.917], [1.96, 0.981, 19.59], [1.765, 7.177, 23.397], [1.764, 5.738, 24.93], [8.766, 7.179, 23.398], [10.25, 3.315, 20.884], [1.903, 3.189, 17.486], [9.025, 9.837, 20.586], [6.862, 7.847, 18.935], [1.757, 7.362, 21.28], [10.516, 9.839, 24.503], [3.384, 8.48, 20.634], [3.9, -0.152, 19.918], [5.137, 2.866, 15.649], [3.517, 6.063, 23.115], [7.018, 9.842, 24.502], [10.518, 8.591, 22.916], [5.136, 4.828, 20.698], [7.063, 3.69, 20.83], [8.753, 7.404, 21.269], [1.765, 1.93, 23.406], [8.768, 1.931, 23.404], [3.515, 9.838, 24.502], [8.771, 3.297, 24.881], [10.36, 4.264, 16.713], [1.545, 9.757, 20.449], [3.514, 4.591, 24.507], [7.019, 0.813, 23.112], [6.352, -0.319, 15.406], [5.267, 5.739, 24.932], [8.769, 8.545, 24.873], [5.563, 6.286, 19.251], [3.515, 8.59, 22.915], [8.622, 2.054, 21.215], [2.541, 9.231, 17.304], [10.437, 7.986, 18.791], [5.834, 4.796, 15.232], [10.149, 4.428, 19.188], [9.337, 7.898, 17.257], [8.793, 6.216, 17.533], [7.756, 8.303, 16.106], [0.344, 1.992, 15.241], [5.241, 8.548, 13.571], [8.522, 4.759, 12.38], [1.182, 0.88, 17.564], [5.014, 8.24, 16.754], [1.284, 4.762, 18.185], [1.979, -0.118, 16.347], [5.041, 5.61, 17.467], [0.957, 9.714, 15.114], [5.376, 0.695, 17.398], [5.074, 1.109, 15.22], [4.021, 5.53, 15.255], [10.487, 7.523, 15.82], [10.755, 2.498, 16.731], [6.375, 3.989, 13.593], [10.528, 1.623, 19.671], [7.187, 4.987, 19.226], [3.719, 6.861, 16.579], [6.992, 8.371, 14.303], [2.611, 7.676, 15.176], [7.272, 4.214, 16.298]]}, "run_times": ["melt and quench of 2 cells with the learned potential PET-MAD, 64 runs (172 atoms): 2,149 to 5,078 s each on 4 vCPUs (AMD EPYC, Intel Xeon).", "r²SCAN relaxation, 128 runs (172 atoms): 144 to 738 s each on 16 vCPUs (AMD EPYC, Intel Xeon).", "HSE06 single point, 4 runs (172 atoms): 580 to 1,245 s each on 16 vCPUs (AMD EPYC, Intel Xeon)."]}